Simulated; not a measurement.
{"formula": "CsAu", "space_group": "Pm-3m", "property": "relaxed structure and ground state", "method": {"name": "revPBE+D3", "program": "dft", "in_general": "The crystal is relaxed with density functional theory in a plane-wave PAW code, using revPBE+D3, with spin. That is revPBE, a GGA functional, with the D3(BJ) correction for dispersion forces. DFT starts from a learned potential's guess (PET-MAD or PET-OMat) where that lies near the starting structure, and from the starting structure too where the guess goes far. A few collinear magnetic orders are tried wherever a moment survives, and the relaxation keeps the starting symmetry unless such an order lowers it. All this is at 0 K, for perfectly ordered crystals, without zero-point energy, spin–orbit coupling or a Hubbard U."}, "structure": {"cell": {"a": 4.283}, "sites": [["Cs", "1a", 0, 0, 0], ["Au", "1b", 0.5, 0.5, 0.5]], "relaxed_in": "revPBE+D3", "starting_structure": "a measured one from the Crystallography Open Database", "before_relaxation": {"space_group": "Pm-3m", "cell": {"a": 4.258}, "sites": [["Cs", "1a", 0, 0, 0], ["Au", "1b", 0.5, 0.5, 0.5]]}}, "values": {"volume_Å3_per_atom": 39.28, "density_g_per_cm3": 6.97, "formation_energy_eV_per_atom": -0.127, "band_gap_eV": 1.09, "least_direct_gap_eV": 1.67, "magnetic_order": "none"}, "measured": ["Measured at 293 K: a = 4.258 Å (Zachwieja, Zeitschrift für anorganische und allgemeine Chemie 619, 1095, 1993; COD 1517937). The relaxed volume is 1.8% larger."], "notes_on_the_results": {"notes": ["Relaxed CsAu: space group Pm-3m, 2 atoms in the primitive cell, 39.28 Å³ per atom, 6.97 g/cm³", "Neighbours: Cs has 8 Au at 3.71 Å and 6 Cs at 4.28 Å. Au has 8 Cs at 3.71 Å [cube].", "Formation energy: −0.127 eV per atom, from bcc Cs (space group Im-3m) and fcc Au (space group Fm-3m).", "Magnetism: no moments survive from a start with parallel spins.", "Band gap (revPBE+D3): 1.09 eV, indirect, from R to X. The least direct gap is 1.67 eV, at R."]}, "run_times": {"this_calculation": ["revPBE+D3 single point (2 atoms, 108 k-points, spin-polarised): 1 s on 4 vCPUs (AMD EPYC).", "revPBE+D3 relaxation, 2 runs (2 atoms, 4 steps): 2 s (108 k-points) and 3 s (500 k-points) on 4 vCPUs (AMD EPYC).", "revPBE+D3 single point with band energies, 2 runs (2 atoms, 108 k-points): 1 s (bands at 50 k-points) and 1 s (bands at 12 k-points) on 4 vCPUs (AMD EPYC).", "s-dftd3, D3 dispersion energies at several volumes (2 atoms): 1 s on 4 vCPUs (AMD EPYC).", "Together these used 36 vCPU-seconds."]}}